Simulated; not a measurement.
{"reaction": "Zr(MeCp)2Me(OMe) + NH3 → Zr(MeCp)Me(NH2)(OMe) + MeCpH", "what": "Exchange of MeCp in methoxo(methyl)bis(methylcyclopentadienyl)zirconium with NH3, in the gas", "ligands": {"MeCp": "methylcyclopentadienyl", "Me": "methyl", "OMe": "methoxo", "NH2": "amido"}, "about": "Each species is calculated as one uncharged molecule in vacuum, in its lowest form found, whatever its form in a real solid, liquid or vapour. Molecules are chosen to fill series, and some have never been made.", "series": ["Exchange of MeCp in Zr(MeCp)2Me(OMe) with a co-reactant, in the gas"], "method": {"program": "The DFT code, in Gaussian basis sets, with all electrons and scalar relativity (X2C).", "structures": "Shapes, conformers and spins were searched with the learned potential OrbMol-v2. The lowest few of each spin were then relaxed in PBE0-D3(BJ), which also gave the harmonic vibrations. That used x2c-TZVPPall on C and H, and the energies' basis on other atoms.", "energies": "Single points on those structures, each with a search for lower electronic states, in x2c-TZVPPall (quadruple zeta from K on) with added diffuse functions, and with no counterpoise correction. Open shells are unrestricted, and so is a singlet where that lowers it. Each species has the spin that is lowest in ωB97M-V, which is the main method. ωB97M(2) is a double hybrid.", "CCSD(T)": "On restricted Hartree–Fock orbitals, in x2c-TZVPPall, plus MP2's change on going to x2c-QZVPPall with added diffuse functions. Hf to Hg instead have cc-pwCVTZ-PP and cc-pwCVQZ-PP, with core potentials. The valence is correlated, with any shells just under it, and the rest is frozen. It isn't extrapolated to a complete basis.", "thermal_terms": "An ideal gas at 1 bar, of rigid rotors with PBE0-D3(BJ)'s unscaled harmonic vibrations. The entropy of modes under about 100 cm⁻¹ is damped by Grimme's formula. Only one conformer counts, so entropies and free energies of floppy molecules are rough. All the methods share these terms, and the spin–orbit shift.", "charges_and_bond_orders": "Intrinsic charges and spin populations come from the DFT code's own form of intrinsic atomic orbitals, and bond orders are Wiberg–Mayer indices in similar orbitals.", "spin_orbit_coupling": "Its shift is that of self-consistent two-component PBE0, in a triple-zeta basis with spin–orbit core potentials on heavy atoms. A light degenerate radical has its first-order lowering instead, and a free F, Cl or Br atom has its hydride's shift plus that lowering (an atom's from the DFT code's built-in PBE atom)."}, "check_against_measurements": "This reaction counts as unchecked, as the check had too few cases like it. On 30 measured exchange enthalpies (nearly all the mean, per ligand, of replacing all of a centre's halides, methyls or hydrides with HF or water), ωB97M-V is off by a mean of 5 kJ/mol (11%), and passes the marks that were set beforehand.", "check_of_the_search": "Of 139 random reactions that were searched again, with 2.5 times the effort and other random starts, 0 of 263 species and 2 of 32 saddles came out over 4 kJ/mol lower. The largest fall in a barrier was 41 kJ/mol (13%). The reaction enthalpies moved by a mean of 0.1 kJ/mol (0.04%). That leaves out 1 whose repeat hadn't ended.", "products_less_reactants": {"enthalpy_at_298_K_kJ_per_mol": {"ωB97M-V": 90.3, "PBE0-D3(BJ)": 87.1, "r²SCAN-D4": 83.0, "ωB97M(2)": 97.5, "CCSD(T)": 92.4}, "agreement": "The 5 values agree on its sign. They span 15 kJ/mol, or 16% of ωB97M-V's.", "its_parts_kJ_per_mol": {"ωB97M-V electronic energy": 97.6, "spin–orbit shift": 0.0, "PBE0-D3(BJ) zero-point energy": -6.2, "heating to 298 K": -1.0}, "PBE0-D3(BJ)_entropy_at_298_K_J_per_mol_K": 63, "ωB97M-V_Gibbs_energy_at_1_bar_kJ_per_mol": {"298 K": 72, "500 K": 59, "700 K": 45}, "D3(BJ)_dispersion's_part_of_PBE0's_value_kJ_per_mol": 21.9}, "barrier": {"path": "One step, in the reactant's spin, in which one molecule of the co-reactant binds to the centre, and passes a hydrogen to the leaving ligand's donor atom. No other mechanism was searched, and one may be faster. Any complex of the two reactants isn't calculated here. Where a Lewis acid meets a base such as NH3 or H2O, the barrier from their complex can be higher by 100 kJ/mol or more.", "search": "It's the lowest found in 32 tries with the learned potential OrbMol-v2, refined in PBE0-D3(BJ). Only the potential's own saddle, which lies close by, was followed downhill to both sides.", "check_against_measurements": "This kind of step is unchecked, as the check had no such case. A check on 9 measured activation energies (of β-hydride elimination from alkyls of B, Al and Ga, and of the decay of SiH4, Si2H6 and GeH4) missed its marks, as only 5 gave a saddle in PBE0. With ωB97M-V added for such saddles, 9 of the same cases give one, and ωB97M-V is off by a mean of 10 kJ/mol (6.3%), and most on Si2H6, whose saddle lies under its products. Its changes between like molecules are 83% off, and too few are clear for a verdict.", "from_the_separate_reactants_to_the_saddle_without_tunnelling": {"enthalpy_at_298_K_kJ_per_mol": {"ωB97M-V": 143.9, "PBE0-D3(BJ)": 127.6, "r²SCAN-D4": 119.8, "ωB97M(2)": 150.5, "CCSD(T)": 147.2}, "agreement": "The 5 values agree on its sign. They span 31 kJ/mol, or 21% of ωB97M-V's.", "its_parts_kJ_per_mol": {"ωB97M-V electronic energy": 155.8, "spin–orbit shift": 0.0, "PBE0-D3(BJ) zero-point energy": -8.6, "heating to 298 K": -3.2}, "PBE0-D3(BJ)_entropy_at_298_K_J_per_mol_K": -145, "ωB97M-V_Gibbs_energy_at_1_bar_kJ_per_mol": {"298 K": 187, "500 K": 219, "700 K": 250}, "D3(BJ)_dispersion's_part_of_PBE0's_value_kJ_per_mol": -10.0}, "saddle_in_PBE0-D3(BJ)": {"imaginary_wavenumber_cm⁻¹": 668, "breaking": [{"bond": "N–H", "length_Å": 1.527, "order": 0.29}, {"bond": "Zr–C", "length_Å": 3.943, "order": 0.04}], "forming": [{"bond": "C–H", "length_Å": 1.253, "order": 0.54}, {"bond": "Zr–N", "length_Å": 2.18, "order": 0.7}], "moving_hydrogen's_intrinsic_charge_e": 0.26, "centre's_intrinsic_charge_e": 1.46, "atoms_Å": "Zr 0.000 0.000 0.000; C 2.489 -0.379 -0.285; C 1.928 -1.602 0.146; C 2.204 -2.301 1.435; C 1.079 -2.054 -0.889; C 1.126 -1.124 -1.953; C 2.003 -0.091 -1.577; H 3.172 0.234 0.284; H 1.341 -2.878 1.770; H 2.461 -1.595 2.226; H 3.043 -2.993 1.325; H 0.481 -2.954 -0.860; H 0.575 -1.187 -2.877; H 2.239 0.785 -2.160; C 0.785 3.795 0.727; C -0.668 3.824 0.612; C -1.585 4.361 1.651; C -1.005 3.138 -0.520; C 0.202 2.767 -1.223; C 1.277 3.239 -0.518; H 1.342 4.521 1.309; H -1.406 3.891 2.624; H -2.628 4.189 1.384; H -1.445 5.437 1.793; H -2.010 2.920 -0.850; H 0.234 2.282 -2.187; H 2.320 3.126 -0.780; C -1.629 0.205 -1.578; H -1.903 -0.818 -1.869; H -1.435 0.766 -2.494; H -2.513 0.642 -1.099; C -1.723 -2.286 1.543; O -1.121 -1.143 1.049; H -1.191 -3.189 1.218; H -2.757 -2.359 1.190; H -1.735 -2.275 2.638; N 0.620 1.225 1.694; H 0.788 2.699 1.333; H -0.039 1.181 2.464; H 1.529 1.038 2.098"}}, "rates": {"method": "Transition-state theory for this one path, with no tunnelling or recrossing, for a free precursor molecule in 100 Pa of the co-reactant. It's capped where the step or its reverse would outrun the collisions of hard spheres 5 Å across. Where the two bind by over about 90 kJ/mol, most of the precursor can be held as their complex, and reacts more slowly than this. It's the forward rate alone, in the high-pressure limit, so a small molecule at a reactor's pressure can be far slower, and a surface far faster. The rates aren't checked against measurements, and an error of 10 kJ/mol changes one 8-fold at 300 °C. The methods share their entropies, whose error can be tenfold too, and isn't in the spread.", "200 °C": {"log10_of_the_rate_per_s": {"ωB97M-V": -13.7, "PBE0-D3(BJ)": -11.9, "r²SCAN-D4": -11.0, "ωB97M(2)": -14.4, "CCSD(T)": -14.0}, "spread_across_methods_in_powers_of_ten": 3.4, "in_ωB97M-V": {"set_by": "the saddle", "ΔH_kJ_per_mol": 145, "log10_of_the_prefactor_of_exp(−ΔH/RT)_per_s": 2.3}}, "300 °C": {"log10_of_the_rate_per_s": {"ωB97M-V": -10.9, "PBE0-D3(BJ)": -9.4, "r²SCAN-D4": -8.7, "ωB97M(2)": -11.5, "CCSD(T)": -11.2}, "spread_across_methods_in_powers_of_ten": 2.8, "in_ωB97M-V": {"set_by": "the saddle", "ΔH_kJ_per_mol": 146, "log10_of_the_prefactor_of_exp(−ΔH/RT)_per_s": 2.4}}, "400 °C": {"log10_of_the_rate_per_s": {"ωB97M-V": -8.9, "PBE0-D3(BJ)": -7.6, "r²SCAN-D4": -7.0, "ωB97M(2)": -9.4, "CCSD(T)": -9.2}, "spread_across_methods_in_powers_of_ten": 2.4, "in_ωB97M-V": {"set_by": "the saddle", "ΔH_kJ_per_mol": 147, "log10_of_the_prefactor_of_exp(−ΔH/RT)_per_s": 2.5}}}, "species": [{"species": "Zr(MeCp)2Me(OMe)", "name": "methoxo(methyl)bis(methylcyclopentadienyl)zirconium", "formula": "C14H20OZr", "spin": "singlet", "starts_relaxed": {"by the learned potential": 32, "by DFT, until clearly higher": 2}, "in_PBE0-D3(BJ)": {"bonds_to_the_centre": [{"ligand": "MeCp", "count": 1, "binds": "by 5 of its 5 possible donor atoms", "distances_Å": {"Zr–C": [2.515, 2.541, 2.551, 2.553, 2.57]}, "sum_of_those_bonds'_orders": 1.12, "ligand's_intrinsic_charge_e": -0.31}, {"ligand": "MeCp", "count": 1, "binds": "by 5 of its 5 possible donor atoms", "distances_Å": {"Zr–C": [2.51, 2.522, 2.533, 2.543, 2.562]}, "sum_of_those_bonds'_orders": 1.15, "ligand's_intrinsic_charge_e": -0.29}, {"ligand": "Me", "count": 1, "distances_Å": {"Zr–C": 2.281}, "bond_order": 0.82, "relaxed_force_constant_N_per_m": 157, "ligand's_intrinsic_charge_e": -0.38}, {"ligand": "OMe", "count": 1, "distances_Å": {"Zr–O": 1.939}, "bond_order": 0.98, "relaxed_force_constant_N_per_m": 307, "ligand's_intrinsic_charge_e": -0.36}], "angles_degrees": {"C–Zr–MeCp": [103], "C–Zr–O": [98], "MeCp–Zr–MeCp": [130], "MeCp–Zr–O": [108, 109]}, "centre's_charge_e": {"intrinsic": 1.34, "Bader": 2.21}, "dipole_moment_D": 1.72, "highest_filled_level_eV": -6.19, "orbital_gap_eV": 5.75, "zero_point_energy_kJ_per_mol": 790.4, "entropy_at_298_K_J_per_mol_K": 577, "strongest_harmonic_infrared_bands_[cm⁻¹,km/mol]": [[807, 157], [821, 82], [1215, 386], [2982, 122], [3051, 101]], "atoms_Å": "Zr 0.000 0.000 0.000; C -1.431 -0.996 -1.813; C -2.045 -1.429 -0.616; C -3.398 -1.047 -0.125; C -1.136 -2.287 0.027; C 0.014 -2.426 -0.788; C -0.175 -1.641 -1.933; H -1.876 -0.330 -2.538; H -3.427 -1.022 0.964; H -4.147 -1.767 -0.466; H -3.692 -0.063 -0.493; H -1.287 -2.750 0.991; H 0.884 -3.021 -0.556; H 0.518 -1.530 -2.752; C 0.318 2.400 -0.744; C 1.297 2.195 0.251; C 1.376 2.875 1.575; C 2.206 1.238 -0.252; C 1.796 0.862 -1.546; C 0.619 1.578 -1.851; H -0.534 3.058 -0.658; H 2.086 3.707 1.542; H 1.710 2.190 2.356; H 0.408 3.277 1.873; H 3.069 0.859 0.273; H 2.295 0.152 -2.186; H 0.056 1.518 -2.769; C 1.390 -0.980 1.521; H 1.765 -0.230 2.225; H 0.830 -1.722 2.096; H 2.258 -1.485 1.087; C -2.056 1.685 1.907; O -1.277 0.758 1.247; H -1.771 1.747 2.964; H -3.118 1.415 1.863; H -1.949 2.688 1.473"}}, {"species": "NH3", "name": "ammonia", "formula": "H3N", "smiles": "N", "spin": "singlet"}, {"species": "Zr(MeCp)Me(NH2)(OMe)", "name": "amido(methoxo)(methyl)(methylcyclopentadienyl)zirconium", "formula": "C8H15NOZr", "spin": "singlet", "starts_relaxed": {"by the learned potential": 32, "by DFT, until clearly higher": 4}, "in_PBE0-D3(BJ)": {"bonds_to_the_centre": [{"ligand": "MeCp", "count": 1, "binds": "by 5 of its 5 possible donor atoms", "distances_Å": {"Zr–C": [2.504, 2.524, 2.529, 2.532, 2.547]}, "sum_of_those_bonds'_orders": 1.09, "ligand's_intrinsic_charge_e": -0.34}, {"ligand": "Me", "count": 1, "distances_Å": {"Zr–C": 2.257}, "bond_order": 0.82, "relaxed_force_constant_N_per_m": 167, "ligand's_intrinsic_charge_e": -0.41}, {"ligand": "NH2", "count": 1, "distances_Å": {"Zr–N": 2.047}, "bond_order": 1.04, "relaxed_force_constant_N_per_m": 286, "ligand's_intrinsic_charge_e": -0.34}, {"ligand": "OMe", "count": 1, "distances_Å": {"Zr–O": 1.921}, "bond_order": 1.03, "relaxed_force_constant_N_per_m": 364, "ligand's_intrinsic_charge_e": -0.35}], "angles_degrees": {"C–Zr–MeCp": [108], "C–Zr–N": [105], "C–Zr–O": [101], "MeCp–Zr–N": [112], "MeCp–Zr–O": [121], "N–Zr–O": [108]}, "centre's_charge_e": {"intrinsic": 1.44, "Bader": 2.34}, "dipole_moment_D": 1.86, "highest_filled_level_eV": -6.63, "orbital_gap_eV": 6.34, "zero_point_energy_kJ_per_mol": 558.2, "entropy_at_298_K_J_per_mol_K": 520, "strongest_harmonic_infrared_bands_[cm⁻¹,km/mol]": [[478, 130], [618, 117], [811, 107], [1217, 441], [3002, 127]], "atoms_Å": "Zr 0.000 0.000 0.000; C 2.352 -0.539 0.671; C 1.705 -1.787 0.520; C 1.412 -2.771 1.602; C 1.397 -1.932 -0.852; C 1.866 -0.793 -1.541; C 2.456 0.070 -0.600; H 2.701 -0.123 1.605; H 2.238 -3.479 1.715; H 0.513 -3.349 1.382; H 1.270 -2.277 2.565; H 0.884 -2.774 -1.292; H 1.760 -0.606 -2.599; H 2.888 1.038 -0.804; C -1.633 -1.356 -0.768; H -2.589 -0.842 -0.606; H -1.559 -1.582 -1.835; H -1.680 -2.308 -0.228; N -0.204 1.722 -1.088; H -0.891 2.425 -0.849; H 0.337 2.065 -1.867; C -0.794 0.412 3.159; O -0.618 0.344 1.786; H 0.060 -0.023 3.691; H -1.695 -0.135 3.457; H -0.903 1.451 3.485"}}, {"species": "MeCpH", "name": "1-methylcyclopentadiene", "formula": "C6H8", "smiles": "CC1=CC=CC1", "spin": "singlet"}], "run_times": ["search over shapes, conformers and spins, with the learned potential OrbMol-v2, 4 runs (4 to 36 atoms): 11 to 282 s each on 4 vCPUs (AMD EPYC).", "PBE0-D3(BJ) relaxations and vibrations, in the DFT code, 2 runs (26 to 36 atoms): 665 to 672 s each on 16 vCPUs (AMD EPYC).", "single points in four functionals, with PBE0's charges and bond orders, in the DFT code, 3 runs (26 to 40 atoms): 150 to 389 s each on 16 vCPUs (AMD EPYC).", "PBE0-D3(BJ) relaxations and vibrations, in the DFT code, 2 runs (4 to 14 atoms): 7 to 38 s each on 4 vCPUs (AMD EPYC).", "single points in four functionals, with PBE0's charges and bond orders, in the DFT code, 2 runs (4 to 14 atoms): 15 to 54 s each on 4 vCPUs (AMD EPYC).", "PBE0 single points without and with spin–orbit coupling, in the DFT code, 2 runs (36 to 40 atoms): 45 to 46 s each on 16 vCPUs (AMD EPYC).", "CCSD(T) in a triple-zeta basis, and MP2 in a quadruple-zeta one, in the DFT code (36 atoms): 147 s on one H100.", "PBE0 single points without and with spin–orbit coupling, in the DFT code, 2 runs (4 to 14 atoms): 3 to 6 s each on 4 vCPUs (AMD EPYC).", "CCSD(T) in a triple-zeta basis, and MP2 in a quadruple-zeta one, in the DFT code (4 atoms): 3 s on 4 vCPUs (AMD EPYC).", "PBE0 single points without and with spin–orbit coupling, in the DFT code (26 atoms): 28 s on 8 vCPUs (AMD EPYC).", "CCSD(T) in a triple-zeta basis, and MP2 in a quadruple-zeta one, in the DFT code, 2 runs (26 to 40 atoms): 34 to 179 s each on one H200.", "CCSD(T) in a triple-zeta basis, and MP2 in a quadruple-zeta one, in the DFT code (14 atoms): 27 s on 16 vCPUs (AMD EPYC).", "search for the saddle point, with the learned potential OrbMol-v2 (40 atoms): 2,126 s on 4 vCPUs (AMD EPYC).", "PBE0-D3(BJ) saddle search and vibrations, in the DFT code (40 atoms): 557 s on 16 vCPUs (AMD EPYC)."]}